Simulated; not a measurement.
{"formula": "Ti8CrGa2", "space_group": "Immm", "property": "magnetic moments under pressure", "method": {"name": "r²SCAN, from cells of slightly less and more volume with the shape and atoms relaxed, at 0 K", "program": "dft", "known_error": "In our tests of r²SCAN on three strongly magnetic metals, the net moment's fall with pressure was within 12% of the measured one in two of them, but three times too small in YFe₂, and in 29 crystals whose d ln m/d ln V was 1 or more, another meta-GGA found no magnetic order in half, and typically differed by a factor of two in the rest."}, "notes": ["The remaining notes are on the crystal's structure and ground state.", "r²SCAN puts the magnetic metals Cr, Fe and Co too low in energy beside many of their compounds, so one that has been made can seem unstable, most of all where that element is among its competing phases.", "r²SCAN can give a metal moments that are too large, or that the real one lacks, and can choose the wrong order."], "caution": "The crystal's structure or ground state is in some doubt; see the notes after the results.", "structure": {"cell": {"a": 4.6, "b": 6.055, "c": 12.937}, "sites": [["Ti", "4g", 0, 0.264, 0], ["Ti", "4i", 0, 0, 0.1762], ["Ti", "8l", 0, 0.2294, 0.3675], ["Cr", "2b", 0, 0.5, 0.5], ["Ga", "4j", 0.5, 0, 0.3121]], "relaxed_in": "r²SCAN", "starting_structure": "a calculated one from the Alexandria database"}, "values": {"log_moment_slope_with_log_volume": 3.6, "hydrostatic_bulk_modulus_GPa": 103}, "ground_state": {"method": "r²SCAN", "program": "dft", "energy_above_hull_meV_per_atom": 65, "magnetic_order": "antiferromagnetic"}, "notes_on_the_results": {"notes": ["With 2% less and more volume (steps of 0.02 in ln V), and the shape and atoms relaxed, in the same magnetic order, the pressure changes by +2.15 and −1.96 GPa, which is a bulk modulus of 103 GPa. Each 1% of volume changes a by 0.22%, b by 0.45% and c by 0.33%.", "The integral of the spin density's size, which is 0.78 μB per atom, changes by −7.23% when squeezed and by +7.17% when stretched, so d ln m/d ln V is 3.60.", "The remaining notes are on the crystal's structure and ground state.", "In its magnetic order, a distortion shifts atoms by up to 0.02 Å, which is averaged out in the structure that is given."]}, "run_times": {"this_property": ["r²SCAN relaxation in a fixed cell, 9 runs (22 atoms, 288 k-points, spin-polarised): from 85 s (2 steps) to 3.0 min (5 steps) on 16 vCPUs (Intel Xeon), summing to 20 min."]}}